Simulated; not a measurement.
{"formula": "Sc2ZrGa3", "space_group": "Cmmm", "property": "relaxed structure and formation energy", "method": {"name": "r²SCAN", "program": "dft", "known_error": "On alloys and other crystals with few anions or none in our tests, it missed measured formation enthalpies by 0.05 eV per atom and volumes by 1.5% on average. Its competing phases and elements may have used any of our builds. Put on one zero, their energies agreed within 0.13 meV per atom in nine of ten, but about one magnetic run in fifty ended in another state."}, "notes": ["A learned potential took the relaxation's first steps, and DFT finished it. No distortion of lower symmetry was looked for, except any that an order of spins or orbitals brings, so the crystal may be unstable against one.", "The hull is built from a list of measured and predicted phases of these elements, in the same method. Most of those were relaxed by a learned potential and then loosely by DFT, which in a few left the potential's cell as it was.", "In our tests the cohesive energies of 22 transition metals missed by 0.4 eV per atom on average, and a compound carries its elements' errors in proportion.", "The states at the Fermi level are averaged over about 0.1 eV.", "A label such as Ga1 counts that element's sites, in the structure's order.", "The formation energy is relative to hcp Sc (ferromagnetic in r²SCAN, unlike the real metal; the moments lower that metal by about 40 meV per Sc atom), ω-Zr (lower in r²SCAN than its usual form) and α-Ga.", "Our list of phases has no other structure of this formula, so none was compared."], "values": {"formation_energy_eV_per_atom": -0.568, "energy_above_hull_meV_per_atom": 129, "cohesive_energy_eV_per_atom": 4.28, "band_gap_eV": 0.0, "states_at_fermi_level_per_eV_per_atom": 0.61, "unenhanced_sommerfeld_coefficient_mJ_per_K2_per_mol_of_atoms": 1.44, "density_g_per_cm3": 5.77, "volume_Å3_per_atom": 18.71, "magnetic_order": "none", "list_of_orders": [{"order": "parallel spins", "energy_meV_per_magnetic_atom": -2.5}, {"order": "no moments", "energy_meV_per_magnetic_atom": 0}], "dimensions_of_bonding": 3, "is_polar": false, "nearest_neighbours_Å": {"Sc–Ga": 2.88, "Zr–Ga": 2.9}, "neighbours": {"Sc": "8 Ga (2 at 2.88, 2 at 2.89 and 4 at 2.90 Å), 4 Sc (2 at 3.19 and 2 at 3.46 Å) and 2 Zr at 3.41 Å", "Zr": "8 Ga (4 at 2.90 and 4 at 2.92 Å), 2 Zr at 3.19 Å and 4 Sc at 3.41 Å", "Ga1": "4 Sc at 2.88 Å, 4 Zr at 2.90 Å and 2 Ga at 3.19 Å", "Ga2": "6 Sc (2 at 2.89 and 4 at 2.90 Å), 2 Zr at 2.92 Å and 2 Ga at 3.19 Å"}, "lowest_mixture_of_other_formulas": [{"formula": "ScGa", "space_group": "Cmcm", "share_of_atoms": 0.667, "formation_energy_eV_per_atom": -0.683, "structure_is_from": "the Materials Project"}, {"formula": "ZrGa", "space_group": "I4_1/amd", "share_of_atoms": 0.333, "formation_energy_eV_per_atom": -0.724, "structure_is_from": "the Materials Project"}], "energy_above_that_mixture_meV_per_atom": 129}, "structure": {"cell": {"a": 4.853, "b": 14.511, "c": 3.189}, "sites": [["Sc", "4i", 0, 0.3349, 0], ["Zr", "2a", 0, 0, 0], ["Ga", "2c", 0.5, 0, 0.5], ["Ga", "4j", 0, 0.169, 0.5]], "relaxed_in": "r²SCAN", "before_relaxation": {"source": "a calculated one from the Alexandria database", "space_group": "Cmmm", "cell": {"a": 4.882, "b": 14.581, "c": 3.199}, "sites": [["Sc", "4i", 0, 0.3346, 0], ["Zr", "2a", 0, 0, 0], ["Ga", "2c", 0.5, 0, 0.5], ["Ga", "4j", 0, 0.1688, 0.5]]}}, "notes_on_the_results": {"notes": ["This is the lowest state found from eight collinear starts. The list's distances and energies, per Sc or Zr atom, are from rougher runs with fewer k-points, on the structure relaxed from parallel spins. With the two compared states relaxed and with the full k-points, the lowest of them loses its moments."]}, "run_times": {"relaxation_and_ground_state": ["The learned potential PET-MAD, first guess at the structure, which DFT may not use (6 atoms): 11 s on 4 vCPUs (Intel Xeon).", "r²SCAN single point, 15 runs: from 4 s (6 atoms, 288 k-points, light settings) to 62 s (6 atoms, 780 k-points, spin-polarised) on 4 vCPUs (AMD EPYC), summing to 5.5 min.", "r²SCAN single point (12 atoms, 144 k-points, spin-polarised, light settings): 12 s on 16 vCPUs (AMD EPYC).", "r²SCAN relaxation (6 atoms, 336 k-points, 7 steps): 11 s on 4 vCPUs (AMD EPYC).", "r²SCAN single point with band energies (6 atoms, 384 k-points, bands at 334 k-points): 7 s on 16 vCPUs (AMD EPYC).", "Together these used 29 vCPU-minutes."]}}